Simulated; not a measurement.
{"formula": "CsPbYO3", "space_group": "P2_1/m", "property": "refractive index and optical absorption", "method": {"name": "r²SCAN+rVV10 by independent particles, moved to HSE06's gap, without excitons, local fields, phonons or spin–orbit coupling", "program": "dft", "known_error": "In our tests on 54 crystals with direct gaps over 1.2 eV, it missed the refractive index measured below the gap by 3% on average, while Abbe numbers were about a quarter too high, and absorption near the edge was often only half the measured."}, "notes": ["If p, d or f levels of Pb form a band edge, spin–orbit coupling mixes them, which can brighten a weak or forbidden transition, though not one that parity forbids, and can shrink the spread between polarisations.", "The onsets share the error of HSE06's gap. In our tests on 150 semiconductors to which it gave 1 to 4 eV, HSE06 missed the measured gap by 0.3 eV on average, and was up to about 1 eV too narrow in ionic ones.", "Coordinates of k are in the reciprocal axes of the conventional cell.", "The remaining notes are on the crystal's structure and ground state.", "The gap in r²SCAN+rVV10 is typically 20 to 30% too narrow, by our tests."], "caution": "Some of these results are doubtful; see the notes after them.", "structure": {"cell": {"a": 7.307, "b": 3.53, "c": 9.189, "beta": 94.79}, "sites": [["Cs", "2e", 0.0988, 0.25, 0.1824], ["Pb", "2e", 0.7306, 0.25, 0.4571], ["Y", "2e", 0.4195, 0.25, 0.8492], ["O", "2e", 0.1719, 0.25, 0.6751], ["O", "2e", 0.4939, 0.25, 0.2935], ["O", "2e", 0.6683, 0.25, 0.0135]], "relaxed_in": "r²SCAN+rVV10", "starting_structure": "a calculated one from the Alexandria database"}, "values": {"refractive_index_at_long_wavelengths": 2.04, "electronic_permittivity": 4.15, "refractive_index_at_589_nm": 2.1, "refractive_index_at_589_nm_by_polarisation": {"at 17° from a": 2.03, "at 22° from c": 2.12, "along b": 2.15}, "birefringence_at_long_wavelengths": 0.109, "birefringence_at_589_nm": 0.119, "abbe_number": 23, "onset_of_direct_absorption_at_1_per_μm_eV": 4.07, "onset_above_band_gap_eV": 0.34, "onset_of_direct_absorption_at_10_per_μm_eV": 4.48, "direct_absorption_at_589_nm_per_μm": 0, "efficiency_of_an_ideal_solar_cell_0.5_μm_thick_by_direct_absorption_percent": 0.0}, "ground_state": {"method": "r²SCAN+rVV10", "program": "dft", "energy_above_hull_meV_per_atom": 50, "magnetic_order": "none"}, "notes_on_the_results": {"notes": ["Every transition is moved up by 0.75 eV, which makes the least direct gap 3.73 eV, as in HSE06. That is also its band gap.", "The transition across r²SCAN+rVV10's least direct gap, at the zone-boundary point k = (0, 0, 0.5), is forbidden or nearly so: its Kane energy 2|p|²/m is under 0.01 eV. The first transition at that point whose mean Kane energy is 1 eV or more lies 0.61 eV higher.", "Direct absorption that is under 1 per μm, but can still matter in a thick piece, begins at the least direct gap of 3.73 eV.", "Some polarisation reaches 1 per μm at 4.05 eV, and at 4.37 eV all of them do, a spread of 0.32 eV. The first polarisation lies at 29° from c and the last along b, 90° apart.", "Up to 11 eV, the mean ε₂, smoothed by 0.1 eV, has peaks of 4.9 at 6.4 eV and 4.7 at 7.3 eV.", "Spin–orbit coupling, which is left out, narrows the least direct gap by 0.09 eV, and may move the onsets by as much."]}, "run_times": {"this_property": ["HSE06 single point with band energies (12 atoms, 48 k-points, bands at 5 k-points): 12 s on 16 vCPUs (AMD EPYC).", "r²SCAN+rVV10 single point with independent-particle optics (12 atoms, 72 k-points, 108 bands, k·p interpolation between the k-points): 82 s on 4 vCPUs (Intel Xeon).", "r²SCAN+rVV10 single point with independent-particle optics (12 atoms, 72 k-points, 1 k-point for the optics, 32 empty bands): 38 s on 4 vCPUs (Intel Xeon).", "Together these used 11 vCPU-minutes."]}}